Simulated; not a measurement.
{"formula": "Ti5RhPt4", "space_group": "P4/mmm", "property": "relaxed structure and formation energy", "method": {"name": "r²SCAN", "program": "dft", "known_error": "On alloys and other crystals with few anions or none in our tests, it missed measured formation enthalpies by 0.05 eV per atom and volumes by 1.5% on average. Its competing phases and elements may have used any of our builds. Put on one zero, their energies agreed within 0.13 meV per atom in nine of ten, but about one magnetic run in fifty ended in another state."}, "notes": ["A learned potential took the relaxation's first steps, and DFT finished it. No distortion of lower symmetry was looked for, except any that an order of spins or orbitals brings, so the crystal may be unstable against one.", "The values with spin–orbit coupling rest on a further run, with no atom moved and the spins started along c. All the others leave it out.", "The hull is built from a list of measured and predicted phases of these elements, in the same method. Most of those were relaxed by a learned potential and then loosely by DFT, which in a few left the potential's cell as it was.", "In our tests the cohesive energies of 22 transition metals missed by 0.4 eV per atom on average, and a compound carries its elements' errors in proportion.", "The states at the Fermi level are averaged over about 0.1 eV.", "A label such as Ti1 counts that element's sites, in the structure's order.", "The formation energy is relative to ω-Ti (lower in r²SCAN than its usual form), fcc Rh and fcc Pt.", "Our list of phases has no other structure of this formula, so none was compared.", "r²SCAN can give a metal moments that are too large, or that the real one lacks, and can choose the wrong order."], "caution": "Some of these results are doubtful; see the notes after them.", "values": {"formation_energy_eV_per_atom": -0.939, "energy_above_hull_meV_per_atom": 28, "cohesive_energy_eV_per_atom": 6.1, "band_gap_eV": 0.0, "states_at_fermi_level_per_eV_per_atom": 0.67, "unenhanced_sommerfeld_coefficient_mJ_per_K2_per_mol_of_atoms": 1.58, "density_g_per_cm3": 12.22, "volume_Å3_per_atom": 15.25, "magnetic_order": "antiferromagnetic", "kind_of_order_is_decided_in_this_method": false, "net_moment_μB_per_formula_unit": 0.0, "formation_energy_with_spin_orbit_eV_per_atom": -0.932, "band_gap_with_spin_orbit_eV": 0.0, "states_at_fermi_level_with_spin_orbit_per_eV_per_atom": 0.66, "dimensions_of_bonding": 3, "is_polar": false, "nearest_neighbours_Å": {"Ti–Rh": 2.68, "Ti–Pt": 2.78}, "neighbours": {"Ti1": "8 Pt at 2.78 Å and 4 Ti at 2.83 Å [cuboctahedron]", "Ti2": "8 Pt at 2.78 Å and 4 Ti at 2.83 Å [cuboctahedron]", "Ti3": "4 Rh at 2.68 Å, 4 Pt at 2.78 Å and 4 Ti at 2.83 Å [cuboctahedron]", "Rh": "8 Ti at 2.68 Å and 4 Rh at 2.83 Å [cuboctahedron]", "Pt1": "8 Ti at 2.78 Å and 4 Pt at 2.83 Å [cuboctahedron]", "Pt2": "8 Ti at 2.78 Å and 4 Pt at 2.83 Å [cuboctahedron]"}, "shortest_distances_of_other_pairs_Å": {"Rh–Pt": 3.71}, "lowest_mixture_of_other_formulas": [{"formula": "TiPt", "space_group": "P2_1/m", "share_of_atoms": 0.8, "formation_energy_eV_per_atom": -1.005, "structure_is_by_analogy": true}, {"formula": "TiRh", "space_group": "Cmcm", "share_of_atoms": 0.2, "formation_energy_eV_per_atom": -0.814, "structure_is_by_analogy": true}], "energy_above_that_mixture_meV_per_atom": 28}, "structure": {"cell": {"a": 2.834, "c": 18.989}, "sites": [["Ti", "1a", 0, 0, 0], ["Ti", "2g", 0, 0, 0.2029], ["Ti", "2g", 0, 0, 0.4062], ["Rh", "1d", 0.5, 0.5, 0.5], ["Pt", "2h", 0.5, 0.5, 0.1017], ["Pt", "2h", 0.5, 0.5, 0.3046]], "relaxed_in": "r²SCAN", "before_relaxation": {"source": "a calculated one from the Alexandria database", "space_group": "P4/mmm", "cell": {"a": 2.864, "c": 18.85}, "sites": [["Ti", "1a", 0, 0, 0], ["Ti", "2g", 0, 0, 0.2026], ["Ti", "2g", 0, 0, 0.406], ["Rh", "1d", 0.5, 0.5, 0.5], ["Pt", "2h", 0.5, 0.5, 0.1016], ["Pt", "2h", 0.5, 0.5, 0.3045]]}}, "notes_on_the_results": {"notes": ["The magnetic order is undecided, since the lowest states are too close to rank with confidence."]}, "run_times": {"relaxation_and_ground_state": ["The learned potential PET-MAD, first guess at the structure, which DFT may not use (10 atoms): 13 s on 4 vCPUs (AMD EPYC).", "r²SCAN single point, 17 runs (10 atoms): from 11 s (64 k-points, spin-polarised) to 60 s (576 k-points, spin-polarised) on 4 vCPUs (AMD EPYC), summing to 7.6 min.", "r²SCAN single point, 14 runs (spin-polarised): from 15 s (20 atoms, 196 k-points, light settings) to 46 s (40 atoms, 72 k-points, light settings) on 16 vCPUs (AMD EPYC), summing to 6.3 min.", "r²SCAN relaxation, 3 runs (spin-polarised): from 17 s (10 atoms, 242 k-points, 5 steps) to 49 s (20 atoms, 288 k-points, 4 steps) on 16 vCPUs (AMD EPYC), summing to 94 s.", "r²SCAN single point, 8 runs (20 atoms, spin-polarised, light settings): from 59 s (144 k-points) to 3.3 min (169 k-points) on 16 vCPUs (AMD EPYC), summing to 12 min.", "r²SCAN single point with band energies (20 atoms, 288 k-points, bands at 115 k-points, spin-polarised): 56 s on 16 vCPUs (AMD EPYC).", "r²SCAN single point with density of states (20 atoms, 98 k-points, 784-point k-mesh for the density of states, spin-polarised): 41 s on 16 vCPUs (AMD EPYC).", "r²SCAN+SOC single point with density of states (20 atoms, 98 k-points, 784-point k-mesh for the density of states): 2.2 min on 16 vCPUs (AMD EPYC).", "Together these used 6.7 vCPU-hours."]}}